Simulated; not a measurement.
{"formula": "SrIrTeO6", "space_group": "P312", "property": "surface energy and band edges", "of": {"face": "(1 0 -1 0)", "terminations": ["Te, with 2 O at 0.18 Å beneath it as cut", "SrO2, with Ir at 1.57 Å beneath it as cut"]}, "method": {"name": "r²SCAN on a slab, with HSE06 for the band edges that are marked so", "program": "dft", "known_error": "Magnets with a gap are untested, and on ten faces of other crystals ionisation energies were on average 0.8 eV too low in r²SCAN and 0.4 eV off in HSE06, and up to 1.7 and 1.1 too low."}, "notes": ["The slab was started in the crystal's magnetic order, and no other was tried at the face.", "The band edges given are the crystal's own.", "The surface stress is rough: in our test on one face of a metal, it went from 0.8 to 1.9 N/m with the mesh and the thickness.", "The moments are sizes, for each element's outermost atoms, however deep those lie. Each is within a sphere whose radius is about 0.4 of its atom's shortest bond, so a change in that bond at the face changes the value by that alone.", "The cut breaks 7.0 Sr–O (2.56 Å) and 7.0 Te–O (1.94 Å) bonds per nm², for the two new faces together.", "The slab's two sides differ, so its energy and stress are their means, and any pair of numbers is in the order of the terminations.", "The slab's atoms weren't shaken in DFT, so any distortion that orders the orbitals at the face may have been missed. In our tests with a U on six faces whose ions have a choice of orbitals, shaking lowered two surface energies, by 12 and 23%.", "The slab is bare and stoichiometric. A learned potential (PET-OMat) chose its cut and starting positions, from which r²SCAN relaxed it, with its middle held. A reconstruction may have been missed.", "The values leave out spin–orbit coupling.", "The remaining notes are on the crystal's structure and ground state.", "The magnetic orders were compared without spin–orbit coupling, which is strong on Ir, and can change which is lowest.", "r²SCAN can choose the wrong magnetic order, or give one to a crystal that really has none."], "caution": "Some of these results are doubtful; see the notes after them.", "structure": {"cell": {"a": 5.256, "c": 5.368}, "sites": [["Sr", "1a", 0, 0, 0], ["Ir", "1d", "1/3", "2/3", 0.5], ["Te", "1f", "2/3", "1/3", 0.5], ["O", "6l", 0.3753, 0.0071, 0.7008]], "relaxed_in": "r²SCAN", "starting_structure": "a calculated one, made by putting other elements into a structure from the Materials Project or the Crystallography Open Database and relaxing it with the learned potential PET-OMat", "slab": {"atoms": 90, "thickness_A": 22.5, "surface_cell": {"a": 5.32, "b": 10.74, "gamma": 90.8}}}, "values": {"mean_surface_energy_J_per_m2": 1.0, "ionisation_energy_eV": [5.09, 3.84], "electron_affinity_eV": [4.67, 3.41], "ionisation_energy_hse06_eV": [6.06, 4.61], "electron_affinity_hse06_eV": [4.3, 2.86], "work_function_eV": [4.93, 3.67], "mean_tensile_surface_stress_averaged_over_directions_N_per_m": 0.6, "outer_atoms_move_out_from_slab_middle_A": [{"Te": 0.04}, {"Sr": -0.28, "O": -0.16}], "moment_within_spheres_of_topmost_atoms_μB": [{"Ir": 0.59}, {"Ir": 0.8}], "their_moment_within_spheres_in_the_crystal_μB": [{"Ir": 0.46}, {"Ir": 0.46}]}, "ground_state": {"method": "r²SCAN", "program": "dft", "energy_above_hull_meV_per_atom": 28, "magnetic_order": "antiferromagnetic", "kind_of_order_is_decided_in_this_method": false}, "notes_on_the_results": {"notes": ["The slab has no gap. That may be because its faces have states of their own or charge passes between them, but also because its d or f electrons have filled other orbitals than in the crystal, so all its values are doubtful.", "HSE06 was run on a mesh that is coarse for a slab with no gap, so its band edges are less sure.", "The remaining notes are on the crystal's structure and ground state.", "The magnetic order is undecided, since the lowest states are too close to rank with confidence.", "A distortion to a lower symmetry strains the crystal by up to 1.5% and shifts atoms by up to 0.05 Å, which is averaged out in the structure that is given.", "Without a U, the gap in r²SCAN of a compound with moments on an open d shell can be several times too narrow."]}, "run_times": {"this_property": ["The learned potential PET-OMat, first guess at the structure, which DFT may not use (18 atoms): 9 s on 4 vCPUs (AMD EPYC).", "The learned potential PET-OMat, screening and relaxations of candidate slabs, 5 runs: from 63 s (at most 96 atoms, 1 face) to 4.6 min (at most 96 atoms, 8 faces) on 16 vCPUs, summing to 13 min.", "r²SCAN single point, 22 runs (spin-polarised): from 23 s (18 atoms, 120 k-points) to 14 min (90 atoms, 44 k-points, cell with vacuum) on 16 vCPUs, summing to 73 min.", "r²SCAN relaxation in a fixed cell, 11 runs (spin-polarised, cell with vacuum): from 78 s (54 atoms, 15 k-points, 7 steps) to 12 min (90 atoms, 21 k-points, 8 steps) on 16 vCPUs, summing to 51 min.", "HSE06 single point with band energies (18 atoms, 30 k-points, bands at 4 k-points, spin-polarised): 51 s on 16 vCPUs (AMD EPYC).", "r²SCAN single point with band energies (18 atoms, 30 k-points, bands at 1 k-point, spin-polarised): 18 s on 4 vCPUs (AMD EPYC).", "r²SCAN single point with band energies, 3 runs (spin-polarised): from 16 s (18 atoms, 75 k-points, bands at 1 k-point) to 8.3 min (72 atoms, 77 k-points, bands at 22 k-points, cell with vacuum) on 16 vCPUs, summing to 13 min.", "HSE06 single point, 4 runs (spin-polarised, cell with vacuum): from 4.4 min (36 atoms, 12 k-points) to 9.2 min (54 atoms, 8 k-points) on 16 vCPUs (AMD EPYC), summing to 26 min.", "Together these used 47 vCPU-hours.", "These runs were for 4 cuts of its faces together."]}}